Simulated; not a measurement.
{"formula": "Cs2Cd3F8", "space_group": "C2/m", "property": "band gap", "method": {"name": "HSE06, without phonons or spin–orbit coupling, but for the values that name the coupling", "program": "dft"}, "notes": ["Coordinates of k are in the reciprocal axes of the conventional cell."], "structure": {"cell": {"a": 13.831, "b": 7.005, "c": 5.966, "beta": 109.36}, "sites": [["Cs", "4i", 0.2781, 0, 0.8272], ["Cd", "2a", 0, 0, 0], ["Cd", "4h", 0, 0.2566, 0.5], ["F", "4i", 0.0851, 0, 0.4014], ["F", "4i", 0.3987, 0, 0.5113], ["F", "8j", 0.0898, 0.2134, 0.8791]], "relaxed_in": "r²SCAN", "starting_structure": "a calculated one from the Alexandria database"}, "values": {"band_gap_eV": 5.81, "gap_type": "indirect", "valence_top_at": "zone-boundary point k = (0, 0, 0.5)", "conduction_bottom_at": "Γ", "least_direct_gap_eV": 5.98, "least_direct_gap_at": "Γ", "band_gap_with_spin_orbit_eV": 5.8}, "ground_state": {"method": "r²SCAN", "program": "dft", "energy_above_hull_meV_per_atom": 65, "band_gap_eV": 4.48, "magnetic_order": "none"}, "notes_on_the_results": {"notes": ["The gap with spin–orbit coupling is HSE06's, less the 0.01 eV that the coupling takes from the gap in r²SCAN on this structure."], "on_the_method": {"known_error": "In our tests on ten ionic halides to which it gave 4 to 6 eV, HSE06 was 1.1 to 2.6 eV narrower than the measured band gap."}}, "run_times": {"this_property": ["HSE06 single point with band energies (13 atoms, 30 k-points, bands at 4 k-points): 19 s on 16 vCPUs (Intel Xeon).", "r²SCAN+SOC single point with band energies (13 atoms, 48 k-points, with a search for the band edges over many further k-points): 15 s on 16 vCPUs (Intel Xeon).", "Together these used 9.1 vCPU-minutes.", "Of these, the runs added for a study of the band edges with spin–orbit coupling (methods run: r²SCAN+SOC) used 4.0 vCPU-minutes.", "A calculation may also rest on runs that weren't added for it."]}}